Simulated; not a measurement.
{"formula": "CaY2ZrO6", "space_group": "R3", "property": "lattice thermal conductivity", "of": {"temperature_K": 600}, "method": {"name": "the phonons' Boltzmann equation with three-phonon, four-phonon and isotope scattering, and wave-like tunnelling between branches, on forces from r²SCAN", "program": "The DFT code, phono3py 4.13 and FourPhonon 1.3, with our own scripts for the force constants", "known_error": "In our test of r²SCAN near 300 K on 7 crystals with such strongly damped phonons, it was typically a factor of 1.4 from the measured value, and mostly too low."}, "notes": ["The crystal is taken as perfectly ordered, and any mixing of its elements on one kind of site, as in a solid solution, would usually lower the conductivity, and greatly if their masses differ widely.", "The conductivity is a mean over directions, for the perfect lattice as it is at 0 K, whether or not that survives to this temperature.", "The force constants were fitted to the forces in 142 randomly displaced supercells, with Born charges found by perturbation theory with r²SCAN.", "The strongest bonds set the cubic forces' share, which says little of a loosely held atom.", "The carriers' medians are weighted by the heat that each mode carries, and that of the free path needn't be the product of the other two. These medians follow whichever modes still carry the heat, so more scattering can raise them.", "Branches are counted from the lowest at each wavevector.", "The phonons' mesh has 1,089 wavevectors, and a listed mode's share of the heat is that of all its equivalent wavevectors together. The modes nearest Γ also stand for the longer waves that the mesh misses, so their shares, and those of the lowest frequencies, depend on the mesh.", "Tunnelling between branches is in the conductivity, and is left out of the shares of the heat and of the medians.", "An element's sites are numbered in the order in which the structure lists them.", "Wavevectors q are in the reciprocal axes of the conventional cell.", "The remaining notes are on the crystal's structure and ground state.", "The gap in r²SCAN is typically 20 to 30% too narrow, by our tests."], "caution": "Some of these results are doubtful; see the notes after them.", "values": {"conductivity_W_per_m_K": 4.5, "conductivity_by_axis_W_per_m_K": {"a": 4.7, "b": 4.7, "c": 4.2}, "isotopically_pure_conductivity_W_per_m_K": 4.5, "conductivity_in_100_nm_grains_W_per_m_K": 3.2, "conductivity_by_axis_within_one_100_nm_grain_W_per_m_K": {"a": 3.4, "b": 3.4, "c": 2.9}, "frequency_below_which_heat_is_carried_in_100_nm_grains_cm-1": {"50%": 78, "90%": 206}, "percent_of_heat_by_the_lowest_three_branches_in_100_nm_grains": 78, "lattice_thermal_diffusivity_mm2_per_s": 1.6, "isochoric_heat_capacity_MJ_per_m3_K": 2.78, "heat_carriers": {"median_free_path_nm": 38, "median_speed_km_per_s": 3.5, "median_lifetime_ps": 8.2, "percent_of_heat_capacity_that_carries_half_the_heat": 0.51}, "frequency_below_which_heat_is_carried_cm-1": {"50%": 64, "90%": 164}, "percent_of_heat_by_frequency_cm-1": {"0 to 25": 7, "25 to 50": 31, "50 to 75": 22, "75 to 100": 20, "100 to 125": 5, "125 to 150": 3, "150 to 175": 3, "175 to 200": 2, "200 to 225": 3, "over 225": 5}, "percent_of_heat_by_branch": {"1": 24, "2": 34, "3": 27, "4": 2, "5": 2, "6": 2, "7 to 30": 9}, "modes_that_carry_the_most_heat": [{"branch": 3, "at": "q = (1/11, 0, 0)", "equivalent_wavevectors": 6, "frequency_cm-1": 45, "speed_km_per_s": 7.3, "lifetime_ps": 22, "percent_of_heat": 7.8}, {"branch": 2, "at": "q = (1/11, 0, 0)", "equivalent_wavevectors": 6, "frequency_cm-1": 24, "speed_km_per_s": 3.9, "lifetime_ps": 38, "percent_of_heat": 3.8}, {"branch": 1, "at": "q = (0, 1/11, 1/3)", "equivalent_wavevectors": 6, "frequency_cm-1": 35, "speed_km_per_s": 3.6, "lifetime_ps": 40, "percent_of_heat": 3.5}, {"branch": 1, "at": "q = (1/11, 0, 0)", "equivalent_wavevectors": 6, "frequency_cm-1": 22, "speed_km_per_s": 3.5, "lifetime_ps": 40, "percent_of_heat": 3.3}, {"branch": 2, "at": "q = (1/11, 0, 1/3)", "equivalent_wavevectors": 6, "frequency_cm-1": 36, "speed_km_per_s": 3.6, "lifetime_ps": 36, "percent_of_heat": 3.2}, {"branch": 3, "at": "q = (0, 0, 1/3)", "equivalent_wavevectors": 2, "frequency_cm-1": 45, "speed_km_per_s": 5.9, "lifetime_ps": 28, "percent_of_heat": 2.9}, {"branch": 3, "at": "q = (1/11, 0, 1/3)", "equivalent_wavevectors": 6, "frequency_cm-1": 64, "speed_km_per_s": 6.5, "lifetime_ps": 9.8, "percent_of_heat": 2.8}, {"branch": 2, "at": "q = (0, 1/11, 1/3)", "equivalent_wavevectors": 6, "frequency_cm-1": 38, "speed_km_per_s": 3.9, "lifetime_ps": 27, "percent_of_heat": 2.8}], "heat_capacity_weighted_anharmonic_linewidth_percent_of_frequency": 4.0, "cubic_forces_at_classical_thermal_displacements_percent_of_harmonic": 21, "four_phonon_percent_of_heat_carrying_phonons_scattering": 6, "tunnelling_percent_of_conductivity": 12}, "structure": {"cell": {"a": 5.707, "c": 14.949}, "sites": [["Ca", "3a", 0, 0, 0], ["Y", "3a", 0, 0, 0.2188], ["Y", "3a", 0, 0, 0.7207], ["Zr", "3a", 0, 0, 0.5086], ["O", "9b", 0.01, 0.3697, 0.7807], ["O", "9b", 0.0586, 0.6748, 0.2741]], "relaxed_in": "r²SCAN", "starting_structure": "a calculated one from the Alexandria database"}, "ground_state": {"method": "r²SCAN", "program": "dft", "energy_above_hull_meV_per_atom": 43, "magnetic_order": "none"}, "notes_on_the_results": {"notes": ["The conductivity would be 6% higher without four-phonon scattering, and unchanged in the relaxation-time approximation.", "Our own correction for the longest sound waves, which phono3py's mesh samples poorly, gives 13% of the conductivity.", "The grains' walls are taken to scatter every phonon. The conductivity in grains includes 0.54 W/(m K) of tunnelling, which was calculated again with the walls' scattering added to the modes' widths. The values by axis within one grain include tunnelling.", "Tunnelling isn't calculated again for the mean values without four-phonon scattering and with one isotope of each element, but is held at 0.54 W/(m K).", "By the fitted force constants, the lowest optical mode at Γ is 153 cm⁻¹, moving the atoms mostly along c, with 66% of its kinetic energy on Y (50% on Y1 and 16% on Y2), 21% on Zr and 11% on Ca; and the lowest mode of the waves that double the cell, at q = (1/2, 0, 1/2), is 89 cm⁻¹, with 40% of its kinetic energy on Y (27% on Y2 and 13% on Y1), 28% on O (17% on O2 and 10% on O1) and 26% on Zr. A mode can be low because its atoms are heavy, so these shares needn't show which atom is held most loosely.", "At 600 K its phonons are strongly damped. Heat then also shifts their frequencies, which is left out, and can change the value by a third or more.", "A separate calculation of its harmonic spectrum, by frozen waves, found no imaginary mode at its own wavevectors."]}, "run_times": {"this_property": ["Drawing of randomly displaced supercells: 2 s on 4 vCPUs (AMD EPYC).", "r²SCAN single point, 132 runs: from 8 s (30 atoms, 6 k-points) to 23 s (40 atoms, 12 k-points) on 4 vCPUs (AMD EPYC), summing to 33 min.", "r²SCAN single point, 14 runs (50 atoms): from 7 s (2×2×2 k-mesh) to 10 s (9 k-points) on 16 vCPUs (AMD EPYC), summing to 1.9 min.", "r²SCAN DFPT permittivity and Born charges with their ground state (10 atoms, 4×4×4 k-mesh, further k-points of its own for the field's response): 9 s on 16 vCPUs (AMD EPYC).", "phono3py and FourPhonon, phonon Boltzmann transport with three-phonon scattering and randomly sampled four-phonon processes, after a fit of force constants to given forces (10 atoms, 1,089 three-phonon q-points): 4.3 min on 16 vCPUs (AMD EPYC).", "Together these used 3.9 vCPU-hours."]}}